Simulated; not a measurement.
{"formula": "Ba2Ag2ZnO2Se2", "space_group": "I4/mmm", "property": "orbital make-up of the electronic states", "method": {"name": "r²SCAN, with Löwdin's projections of the states", "program": "our DFT code", "known_error": "In our tests on 61 crystals, our DFT code and VASP agreed within 0.05 eV on a centre and 1 point on a share nine times in ten, but another choice of orbitals often changes a share by 10 to 60% of itself, and typically moves a centre by 0.1 eV, or by 0.3 for an early metal's d and 0.7 for a metal's p."}, "notes": ["Our DFT code projects the states on free atoms' orbitals, made orthogonal by Löwdin's method, and our own script averages over energy, so counts and shares are approximate.", "A shell's centre is the mean energy of the middle 80% of its filled states, over all its element's atoms, and its marks are the means around their 10% and 90% points. Its count includes its share of the bonds, so a formally empty shell has one too.", "What a shell has below the lowest energy that is counted, as in the 2s bands of N, O and F, is left out, so its count can be short.", "In our tests against measurement (in arXiv:1505.05245 and arXiv:2007.11150), r²SCAN put the d states of Zn and Cd 1.6 to 3.2 eV too high.", "Energies are from the valence-band top, and states are counted down to −12 eV, or −17 for Ba 5p and Zn 3d. A shell may have gaps between its marks, so its centre is a mean and needn't be a level. Weight in a distant band can pull a mark far out, and the centre too.", "The shares of the highest filled and the lowest empty state are means over any states that are degenerate with them. Those within 0.3 eV can differ, since a flatter band nearby can outweigh that state.", "The empty d shell of Ba is projected on for the shares, and not for the counts.", "The d shell of Ba is wide enough to take in part of the neighbours' states, so its weight in the filled states can be too high.", "These states are calculated without spin–orbit coupling, which would split Ba 5p and Se 4p.", "The remaining notes are on the crystal's structure and ground state.", "r²SCAN puts Cu's and Ag's filled d levels too high, so such a compound's gap is typically 0.6 to 1.1 eV too narrow, and can close."], "caution": "Some of these results are doubtful; see the notes after them.", "structure": {"cell": {"a": 4.226, "c": 20.275}, "sites": [["Ag", "4d", 0, 0.5, 0.25], ["Ba", "4e", 0, 0, 0.4134], ["Zn", "2a", 0, 0, 0], ["O", "4c", 0, 0.5, 0], ["Se", "4e", 0, 0, 0.1621]], "relaxed_in": "r²SCAN", "starting_structure": "a calculated one from the Open Quantum Materials Database"}, "values": {"filled_shells": {"Ag 4d": {"electrons_per_atom": 9.9, "centre_eV": -3.73, "lower_mark_eV": -4.7, "upper_mark_eV": -1.9}, "Ba 5p": {"electrons_per_atom": 5.9, "centre_eV": -11.84, "lower_mark_eV": -12.7, "upper_mark_eV": -11.0}, "Zn 3d": {"electrons_per_atom": 9.9, "centre_eV": -6.11, "lower_mark_eV": -6.5, "upper_mark_eV": -5.2}, "O 2p": {"electrons_per_atom": 5.3, "centre_eV": -2.28, "lower_mark_eV": -5.0, "upper_mark_eV": -1.2}, "Se 4p": {"electrons_per_atom": 5.1, "centre_eV": -2.36, "lower_mark_eV": -4.7, "upper_mark_eV": -0.6}}, "shares_within_0.3_eV_of_the_valence_band_top_percent": {"Se 4p": 57, "O 2p": 19, "Ag 4d": 15, "Ba 5d": 3, "Zn 3d": 3, "the rest": 3}, "shares_within_0.3_eV_of_the_conduction_band_bottom_percent": {"Se 4p": 8, "O 2p": 3, "Ba 5d": 2, "Ag 4d": 1, "Zn 3d": 1, "the rest": 85}, "shares_of_the_highest_filled_state_percent": {"Se 4p": 73, "Ag 4d": 18, "O 2p": 6, "Ba 5d": 1, "the rest": 2}, "shares_of_the_lowest_empty_state_percent": {"Se 4p": 2, "Ba 5d": 2, "Ag 4d": 1, "Zn 3d": 1, "the rest": 94}}, "ground_state": {"method": "r²SCAN", "program": "our DFT code", "energy_above_hull_meV_per_atom": 42, "magnetic_order": "none"}, "notes_on_the_results": {"notes": ["The highest energy at which Ba 5p holds most of the states is −11.29 eV, and the next band begins 4.45 eV above that.", "The rest of the states lies in shells that aren't named, such as most elements' outer s, or in no orbital, as between the atoms. At the conduction-band bottom it is so large that the named shells are a poor description. Most metals' empty p shells aren't projected on, so their neighbours' counts and shares take in part of that weight.", "The remaining notes are on the crystal's structure and ground state.", "Another structure of this formula, one from the Materials Project in space group Cmce, lies 21 meV per atom below the crystal."]}, "run_times": {"this_property": ["Our DFT code, r²SCAN single point with density of states, 2 runs (9 atoms, 7×7×7 k-mesh, 14×14×14 k-mesh for the density of states): 22 s each on 16 vCPUs (AMD EPYC).", "Of these, the runs added for the analysis of the shells (methods run: r²SCAN) used 5.9 vCPU-minutes.", "Of these, the runs added for the analysis of the band edges (methods run: r²SCAN) used 5.9 vCPU-minutes.", "A calculation may also rest on runs that weren't added for it."]}}